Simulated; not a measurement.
{"material": "amorphous Zr₀.₉Ba₀.₁O₁.₉ on 4H-SiC", "family": "amorphous insulators on GaN and silicon carbide", "design": {"channel": "4H-SiC", "host": "Zr", "guest": "Ba", "share": 0.1, "nitrogen": 0}, "what": "one periodic stack of amorphous Zr₀.₉Ba₀.₁O₁.₉ and 4H-SiC(0001), with two interfaces", "formula": "Ba3Zr28C120H24O71Si120", "method": "Quenched from the melt with the learned potential PET-MAD, and partly relaxed in r²SCAN with the channel's inner planes held. The barriers use this stack's line-up, HSE06 edges for the channel, and dielectric-dependent PBE0 edges for the vibrating glass. The channel is two mirrored halves, whose backs are capped with hydrogen and face each other across a gap.", "check_against_measurements": {"summary": "Barriers for holes were compared with 18 photoemission values from three groups, mostly of simple oxides on GaN. A change of insulator within one group's values was 0.63 eV off, against 1.03 eV for predicting no change, but among the metal oxides alone it was hardly better than predicting no change. Barriers for electrons failed the same check (1.6 eV off, no better than no change), and oxynitrides, the interface's own dipole and the other properties are unchecked.", "properties": {"barrier for holes": {"bar": "missed, with an error in a change of 0.63 eV, where 0.5 was allowed and predicting no change gives 1.03", "least_change_taken_as_resolved": "0.65 eV"}}, "failed": {"barrier for electrons": "an error in a change of 1.63 eV, against a bar of 0.50 and 1.60 for predicting no change"}}, "known_limit": "Against 12 measured cases on GaN and SiC, ten of this method's conduction edges were within about 0.8 eV, as often high as low. MgO's was about 3 eV too low, and that of an oxide of Al and Ti 1.5 eV too high. So a change in the barrier for electrons between insulators was no better than predicting none.", "caveats": ["By our own rule, a cell is partly crystallised if its cations' strongest Bragg peak is over half a perfect crystal's. Glassy ones have 0.15 to 0.4 of it, and some lie between.", "The hybrid's gaps of these glasses can miss those of real films by about 2 eV either way. Silica's is 9.9 eV against a measured 8.9 (Afanas'ev and Stesmans, 2000), and MgO's barriers on GaN are 2.3 eV for holes and 0.1 for electrons, against a measured 1.2 and 2.8 (Supardan and colleagues, 2019)."], "quench_ps": 13.8, "partly_crystallised": false, "strongest_bragg_peak_of_the_cations": 0.32, "barriers_ev": {"electrons": 0.301, "holes": 2.133}, "r2scan_gap_at_one_k_point_ev": 2.664, "largest_force_left_ev_angstrom": 0.088, "structure_from_learned_potential": {"lattice_angstrom": [[9.228, 5.328, 0.0], [-9.228, 5.328, 0.0], [0.0, 0.0, 44.117]], "sites_fractional": [["Si", 0.0057, 0.5056, 0.621], ["Si", 0.1718, 0.8394, 0.6217], ["Si", 0.0067, 0.0045, 0.6209], ["Si", 0.1706, 0.336, 0.6213], ["Si", 0.3393, 0.6707, 0.6214], ["Si", 0.3393, 0.1693, 0.6228], ["Si", 0.5039, 0.5026, 0.6221], ["Si", 0.6692, 0.8347, 0.621], ["Si", 0.5055, 0.0031, 0.6213], ["Si", 0.6731, 0.3372, 0.6213], ["Si", 0.8376, 0.6694, 0.6206], ["Si", 0.8385, 0.1738, 0.622], ["C", 0.1719, 0.6719, 0.6075], ["C", 0.3382, 0.0039, 0.6075], ["C", 0.1732, 0.1698, 0.6072], ["C", 0.3376, 0.5028, 0.6074], ["C", 0.5042, 0.8361, 0.6066], ["C", 0.5043, 0.3358, 0.608], ["C", 0.6692, 0.6684, 0.607], ["C", 0.8375, 0.0043, 0.6079], ["C", 0.6714, 0.1704, 0.607], ["C", 0.838, 0.5028, 0.6068], ["C", 0.0047, 0.837, 0.6068], ["C", 0.0042, 0.3378, 0.607], ["Si", 0.1675, 0.6677, 0.5644], ["Si", 0.3339, 0.0008, 0.5645], ["Si", 0.168, 0.167, 0.5644], ["Si", 0.3341, 0.5005, 0.5644], ["Si", 0.5006, 0.8337, 0.5641], ["Si", 0.5004, 0.3335, 0.5646], ["Si", 0.6666, 0.6667, 0.5642], ["Si", 0.8339, 0.0008, 0.5645], ["Si", 0.6675, 0.1673, 0.5643], ["Si", 0.8339, 0.5002, 0.5641], ["Si", 0.0009, 0.8341, 0.5641], ["Si", 0.0004, 0.334, 0.5643], ["C", 0.1667, 0.5, 0.55], ["C", 0.3333, 0.8333, 0.55], ["C", 0.1667, 1.0, 0.55], ["C", 0.3333, 0.3333, 0.55], ["C", 0.5, 0.6667, 0.55], ["C", 0.5, 0.1667, 0.55], ["C", 0.6667, 0.5, 0.55], ["C", 0.8333, 0.8333, 0.55], ["C", 0.6667, 1.0, 0.55], ["C", 0.8333, 0.3333, 0.55], ["C", 0.0, 0.6667, 0.55], ["C", 0.0, 0.1667, 0.55], ["Si", 0.1667, 0.5, 0.507], ["Si", 0.3333, 0.8333, 0.507], ["Si", 0.1667, 1.0, 0.507], ["Si", 0.3333, 0.3333, 0.507], ["Si", 0.5, 0.6667, 0.507], ["Si", 0.5, 0.1667, 0.507], ["Si", 0.6667, 0.5, 0.507], ["Si", 0.8333, 0.8333, 0.507], ["Si", 0.6667, 1.0, 0.507], ["Si", 0.8333, 0.3333, 0.507], ["Si", 0.0, 0.6667, 0.507], ["Si", 0.0, 0.1667, 0.507], ["C", 0.1667, 0.6667, 0.4927], ["C", 0.3333, 0.0, 0.4927], ["C", 0.1667, 0.1667, 0.4927], ["C", 0.3333, 0.5, 0.4927], ["C", 0.5, 0.8333, 0.4927], ["C", 0.5, 0.3333, 0.4927], ["C", 0.6667, 0.6667, 0.4927], ["C", 0.8333, 0.0, 0.4927], ["C", 0.6667, 0.1667, 0.4927], ["C", 0.8333, 0.5, 0.4927], ["C", 0.0, 0.8333, 0.4927], ["C", 0.0, 0.3333, 0.4927], ["Si", 0.1667, 0.6667, 0.4499], ["Si", 0.3333, 0.0, 0.4499], ["Si", 0.1667, 0.1667, 0.4499], ["Si", 0.3333, 0.5, 0.4499], ["Si", 0.5, 0.8333, 0.4499], ["Si", 0.5, 0.3333, 0.4499], ["Si", 0.6667, 0.6667, 0.4499], ["Si", 0.8333, 0.0, 0.4499], ["Si", 0.6667, 0.1667, 0.4499], ["Si", 0.8333, 0.5, 0.4499], ["Si", 0.0, 0.8333, 0.4499], ["Si", 0.0, 0.3333, 0.4499], ["C", 1.0, 0.5, 0.4358], ["C", 0.1667, 0.8333, 0.4358], ["C", 0.0, 0.0, 0.4358], ["C", 0.1667, 0.3333, 0.4358], ["C", 0.3333, 0.6667, 0.4358], ["C", 0.3333, 0.1667, 0.4358], ["C", 0.5, 0.5, 0.4358], ["C", 0.6667, 0.8333, 0.4358], ["C", 0.5, 1.0, 0.4358], ["C", 0.6667, 0.3333, 0.4358], ["C", 0.8333, 0.6667, 0.4358], ["C", 0.8333, 0.1667, 0.4358], ["Si", 1.0, 0.5, 0.3929], ["Si", 0.1667, 0.8333, 0.3929], ["Si", 0.0, 0.0, 0.3929], ["Si", 0.1667, 0.3333, 0.3929], ["Si", 0.3333, 0.6667, 0.3929], ["Si", 0.3333, 0.1667, 0.3929], ["Si", 0.5, 0.5, 0.3929], ["Si", 0.6667, 0.8333, 0.3929], ["Si", 0.5, 1.0, 0.3929], ["Si", 0.6667, 0.3333, 0.3929], ["Si", 0.8333, 0.6667, 0.3929], ["Si", 0.8333, 0.1667, 0.3929], ["C", 0.1667, 0.6667, 0.3786], ["C", 0.3333, 0.0, 0.3786], ["C", 0.1667, 0.1667, 0.3786], ["C", 0.3333, 0.5, 0.3786], ["C", 0.5, 0.8333, 0.3786], ["C", 0.5, 0.3333, 0.3786], ["C", 0.6667, 0.6667, 0.3786], ["C", 0.8333, 0.0, 0.3786], ["C", 0.6667, 0.1667, 0.3786], ["C", 0.8333, 0.5, 0.3786], ["C", 0.0, 0.8333, 0.3786], ["C", 0.0, 0.3333, 0.3786], ["H", 0.1667, 0.6667, 0.3543], ["H", 0.3333, 0.0, 0.3543], ["H", 0.1667, 0.1667, 0.3543], ["H", 0.3333, 0.5, 0.3543], ["H", 0.5, 0.8333, 0.3543], ["H", 0.5, 0.3333, 0.3543], ["H", 0.6667, 0.6667, 0.3543], ["H", 0.8333, 0.0, 0.3543], ["H", 0.6667, 0.1667, 0.3543], ["H", 0.8333, 0.5, 0.3543], ["H", 0.0, 0.8333, 0.3543], ["H", 0.0, 0.3333, 0.3543], ["Si", 0.9986, 0.4972, 0.9983], ["Si", 0.1578, 0.8288, 0.0033], ["Si", 0.0009, 0.0031, 0.0003], ["Si", 0.1646, 0.3324, 0.9996], ["Si", 0.3284, 0.6671, 0.9991], ["Si", 0.3317, 0.1682, 0.0005], ["Si", 0.498, 0.5076, 0.9992], ["Si", 0.664, 0.837, 0.9997], ["Si", 0.4919, 0.9976, 0.9995], ["Si", 0.6642, 0.333, 0.9982], ["Si", 0.8302, 0.6827, 0.9982], ["Si", 0.8312, 0.167, 0.9996], ["C", 0.1626, 0.6626, 0.0147], ["C", 0.3293, 0.9994, 0.0145], ["C", 0.1659, 0.1687, 0.0145], ["C", 0.3289, 0.5007, 0.0136], ["C", 0.4956, 0.8337, 0.0134], ["C", 0.5002, 0.3377, 0.0128], ["C", 0.6629, 0.6708, 0.0145], ["C", 0.8326, 0.002, 0.0138], ["C", 0.6626, 0.1654, 0.0132], ["C", 0.8321, 0.506, 0.0107], ["C", 0.9965, 0.8372, 0.0155], ["C", 0.9974, 0.3321, 0.0138], ["Si", 0.1658, 0.665, 0.0572], ["Si", 0.3332, 0.0002, 0.0573], ["Si", 0.1664, 0.1671, 0.0572], ["Si", 0.3325, 0.5002, 0.0567], ["Si", 0.4992, 0.8332, 0.0567], ["Si", 0.5005, 0.3346, 0.0564], ["Si", 0.6662, 0.6674, 0.0569], ["Si", 0.8333, 0.0004, 0.0569], ["Si", 0.6659, 0.1663, 0.0566], ["Si", 0.8332, 0.5015, 0.0556], ["Si", 0.9987, 0.8339, 0.0576], ["Si", 0.9997, 0.3331, 0.0568], ["C", 0.1667, 0.5, 0.0712], ["C", 0.3333, 0.8333, 0.0712], ["C", 0.1667, 1.0, 0.0712], ["C", 0.3333, 0.3333, 0.0712], ["C", 0.5, 0.6667, 0.0712], ["C", 0.5, 0.1667, 0.0712], ["C", 0.6667, 0.5, 0.0712], ["C", 0.8333, 0.8333, 0.0712], ["C", 0.6667, 1.0, 0.0712], ["C", 0.8333, 0.3333, 0.0712], ["C", 0.0, 0.6667, 0.0712], ["C", 0.0, 0.1667, 0.0712], ["Si", 0.1667, 0.5, 0.1141], ["Si", 0.3333, 0.8333, 0.1141], ["Si", 0.1667, 1.0, 0.1141], ["Si", 0.3333, 0.3333, 0.1141], ["Si", 0.5, 0.6667, 0.1141], ["Si", 0.5, 0.1667, 0.1141], ["Si", 0.6667, 0.5, 0.1141], ["Si", 0.8333, 0.8333, 0.1141], ["Si", 0.6667, 1.0, 0.1141], ["Si", 0.8333, 0.3333, 0.1141], ["Si", 0.0, 0.6667, 0.1141], ["Si", 0.0, 0.1667, 0.1141], ["C", 0.1667, 0.6667, 0.1284], ["C", 0.3333, 0.0, 0.1284], ["C", 0.1667, 0.1667, 0.1284], ["C", 0.3333, 0.5, 0.1284], ["C", 0.5, 0.8333, 0.1284], ["C", 0.5, 0.3333, 0.1284], ["C", 0.6667, 0.6667, 0.1284], ["C", 0.8333, 0.0, 0.1284], ["C", 0.6667, 0.1667, 0.1284], ["C", 0.8333, 0.5, 0.1284], ["C", 0.0, 0.8333, 0.1284], ["C", 0.0, 0.3333, 0.1284], ["Si", 0.1667, 0.6667, 0.1712], ["Si", 0.3333, 0.0, 0.1712], ["Si", 0.1667, 0.1667, 0.1712], ["Si", 0.3333, 0.5, 0.1712], ["Si", 0.5, 0.8333, 0.1712], ["Si", 0.5, 0.3333, 0.1712], ["Si", 0.6667, 0.6667, 0.1712], ["Si", 0.8333, 0.0, 0.1712], ["Si", 0.6667, 0.1667, 0.1712], ["Si", 0.8333, 0.5, 0.1712], ["Si", 0.0, 0.8333, 0.1712], ["Si", 0.0, 0.3333, 0.1712], ["C", 1.0, 0.5, 0.1854], ["C", 0.1667, 0.8333, 0.1854], ["C", 0.0, 0.0, 0.1854], ["C", 0.1667, 0.3333, 0.1854], ["C", 0.3333, 0.6667, 0.1854], ["C", 0.3333, 0.1667, 0.1854], ["C", 0.5, 0.5, 0.1854], ["C", 0.6667, 0.8333, 0.1854], ["C", 0.5, 1.0, 0.1854], ["C", 0.6667, 0.3333, 0.1854], ["C", 0.8333, 0.6667, 0.1854], ["C", 0.8333, 0.1667, 0.1854], ["Si", 1.0, 0.5, 0.2283], ["Si", 0.1667, 0.8333, 0.2283], ["Si", 0.0, 0.0, 0.2283], ["Si", 0.1667, 0.3333, 0.2283], ["Si", 0.3333, 0.6667, 0.2283], ["Si", 0.3333, 0.1667, 0.2283], ["Si", 0.5, 0.5, 0.2283], ["Si", 0.6667, 0.8333, 0.2283], ["Si", 0.5, 1.0, 0.2283], ["Si", 0.6667, 0.3333, 0.2283], ["Si", 0.8333, 0.6667, 0.2283], ["Si", 0.8333, 0.1667, 0.2283], ["C", 0.1667, 0.6667, 0.2426], ["C", 0.3333, 0.0, 0.2426], ["C", 0.1667, 0.1667, 0.2426], ["C", 0.3333, 0.5, 0.2426], ["C", 0.5, 0.8333, 0.2426], ["C", 0.5, 0.3333, 0.2426], ["C", 0.6667, 0.6667, 0.2426], ["C", 0.8333, 0.0, 0.2426], ["C", 0.6667, 0.1667, 0.2426], ["C", 0.8333, 0.5, 0.2426], ["C", 0.0, 0.8333, 0.2426], ["C", 0.0, 0.3333, 0.2426], ["H", 0.1667, 0.6667, 0.2668], ["H", 0.3333, 0.0, 0.2668], ["H", 0.1667, 0.1667, 0.2668], ["H", 0.3333, 0.5, 0.2668], ["H", 0.5, 0.8333, 0.2668], ["H", 0.5, 0.3333, 0.2668], ["H", 0.6667, 0.6667, 0.2668], ["H", 0.8333, 0.0, 0.2668], ["H", 0.6667, 0.1667, 0.2668], ["H", 0.8333, 0.5, 0.2668], ["H", 0.0, 0.8333, 0.2668], ["H", 0.0, 0.3333, 0.2668], ["Zr", 0.857, 0.3818, 0.6919], ["O", 0.2349, 0.1568, 0.8807], ["Zr", 0.0375, 0.0934, 0.7958], ["O", 0.1882, 0.828, 0.8547], ["O", 0.8438, 0.9395, 0.7828], ["O", 0.1969, 0.9748, 0.9173], ["Zr", 0.098, 0.9343, 0.873], ["O", 0.0998, 0.6923, 0.9077], ["O", 0.682, 0.3439, 0.6588], ["O", 0.8746, 0.3802, 0.7658], ["Zr", 0.8441, 0.8213, 0.687], ["Zr", 0.6925, 0.9669, 0.8053], ["O", 0.4882, 0.227, 0.8422], ["O", 0.8298, 0.1698, 0.9614], ["Zr", 0.1832, 0.6359, 0.8721], ["Zr", 0.034, 0.1815, 0.6894], ["O", 0.4346, 0.4303, 0.7163], ["O", 0.8267, 0.2936, 0.905], ["O", 0.1071, 0.2796, 0.7681], ["Zr", 0.3244, 0.3118, 0.7554], ["O", 0.5107, 0.7882, 0.7926], ["Zr", 0.6967, 0.2607, 0.8647], ["O", 0.8826, 0.8159, 0.8922], ["Zr", 0.6492, 0.9928, 0.6895], ["O", 0.3256, 0.6738, 0.9613], ["O", 0.1789, 0.8474, 0.6592], ["Ba", 0.8379, 0.6586, 0.7537], ["O", 0.0054, 0.0111, 0.9625], ["O", 0.0136, 0.8624, 0.7126], ["O", 0.2542, 0.5602, 0.7089], ["Zr", 0.6618, 0.2461, 0.7525], ["O", 0.6797, 0.6842, 0.7121], ["O", 0.33, 0.5213, 0.7579], ["O", 0.0153, 0.5664, 0.7178], ["O", 0.3786, 0.7749, 0.904], ["O", 0.9893, 0.3151, 0.7127], ["O", 0.906, 0.1744, 0.8161], ["O", 0.6154, 0.0421, 0.8482], ["O", 0.683, 0.8313, 0.8449], ["O", 0.6713, 0.8548, 0.9627], ["Zr", 0.4697, 0.6253, 0.6958], ["O", 0.7352, 0.614, 0.8199], ["O", 0.344, 0.6738, 0.6585], ["O", 0.6673, 0.8307, 0.6585], ["O", 0.0636, 0.9971, 0.8329], ["O", 0.5175, 0.0047, 0.6579], ["Zr", 0.5554, 0.8614, 0.8758], ["O", 0.6912, 0.453, 0.8772], ["O", 0.2259, 0.1151, 0.778], ["O", 0.1782, 0.1689, 0.7158], ["O", 0.2677, 0.8616, 0.7156], ["O", 0.5527, 0.342, 0.7716], ["O", 0.5384, 0.1803, 0.9001], ["Zr", 0.118, 0.4633, 0.7454], ["Zr", 0.9476, 0.3774, 0.81], ["O", 0.9948, 0.1336, 0.9156], ["O", 0.1627, 0.325, 0.6577], ["O", 0.583, 0.6943, 0.9002], ["Ba", 0.343, 0.982, 0.8069], ["O", 0.6877, 0.9894, 0.91], ["O", 0.3248, 0.1651, 0.9638], ["Zr", 0.1968, 0.1644, 0.9311], ["O", 0.5165, 0.8191, 0.7111], ["Zr", 0.2615, 0.8379, 0.9331], ["Zr", 0.4446, 0.3135, 0.8814], ["O", 0.8413, 0.0048, 0.7027], ["O", 0.014, 0.0083, 0.6584], ["O", 0.4274, 0.1708, 0.7202], ["O", 0.1883, 0.4837, 0.9068], ["O", 0.0094, 0.5157, 0.6586], ["Zr", 0.3582, 0.5907, 0.8019], ["O", 0.0001, 0.4736, 0.9611], ["O", 0.1466, 0.548, 0.7921], ["O", 0.4774, 0.9931, 0.961], ["O", 0.8426, 0.1865, 0.6595], ["O", 0.6634, 0.312, 0.9609], ["O", 0.3627, 0.6885, 0.8465], ["O", 0.161, 0.3228, 0.9615], ["Zr", 0.8285, 0.9178, 0.9321], ["O", 0.5032, 0.4992, 0.6596], ["O", 0.8287, 0.7249, 0.9625], ["O", 0.0177, 0.4693, 0.8511], ["Zr", 0.4003, 0.5802, 0.9286], ["O", 0.6193, 0.0843, 0.7811], ["Zr", 0.5722, 0.4094, 0.8155], ["Zr", 0.1885, 0.6894, 0.689], ["Zr", 0.0115, 0.3315, 0.9301], ["O", 0.1364, 0.803, 0.9672], ["O", 0.8411, 0.6757, 0.6571], ["Zr", 0.2258, 0.007, 0.6987], ["O", 0.4955, 0.5357, 0.963], ["O", 0.7525, 0.3515, 0.8225], ["O", 0.3684, 0.373, 0.917], ["O", 0.3493, 0.1694, 0.6608], ["O", 0.7013, 0.1763, 0.713], ["O", 0.4937, 0.4876, 0.8544], ["Ba", 0.8407, 0.5547, 0.9277], ["Zr", 0.5202, 0.3366, 0.6906], ["O", 0.7126, 0.419, 0.7163], ["Zr", 0.7012, 0.6638, 0.8624], ["Zr", 0.6487, 0.1457, 0.9344], ["O", 0.3898, 0.4138, 0.801]]}, "structure_after_r2scan": {"lattice_angstrom": [[9.228, 5.328, 0.0], [-9.228, 5.328, 0.0], [0.0, 0.0, 44.117]], "sites_fractional": [["Si", 0.0037, 0.5033, 0.6209], ["Si", 0.1703, 0.8374, 0.6215], ["Si", 0.0053, 0.0023, 0.6209], ["Si", 0.1689, 0.3341, 0.6214], ["Si", 0.3377, 0.6687, 0.6214], ["Si", 0.3375, 0.1674, 0.6226], ["Si", 0.5023, 0.5009, 0.622], ["Si", 0.6677, 0.8328, 0.6209], ["Si", 0.5039, 0.0013, 0.6213], ["Si", 0.6715, 0.3354, 0.6212], ["Si", 0.8363, 0.6678, 0.6206], ["Si", 0.8368, 0.1719, 0.6219], ["C", 0.1703, 0.6699, 0.6076], ["C", 0.3369, 0.0022, 0.6075], ["C", 0.1715, 0.1682, 0.6073], ["C", 0.336, 0.5011, 0.6076], ["C", 0.5027, 0.8344, 0.6067], ["C", 0.503, 0.3345, 0.608], ["C", 0.668, 0.6668, 0.607], ["C", 0.8363, 0.0026, 0.6081], ["C", 0.6698, 0.1688, 0.6071], ["C", 0.8365, 0.5013, 0.6069], ["C", 0.0034, 0.8354, 0.6069], ["C", 0.003, 0.3361, 0.6071], ["Si", 0.1673, 0.6673, 0.5644], ["Si", 0.3338, 0.0005, 0.5645], ["Si", 0.1678, 0.1668, 0.5644], ["Si", 0.3338, 0.5002, 0.5645], ["Si", 0.5003, 0.8333, 0.5642], ["Si", 0.5002, 0.3333, 0.5646], ["Si", 0.6664, 0.6664, 0.5643], ["Si", 0.8337, 0.0006, 0.5646], ["Si", 0.6673, 0.1671, 0.5643], ["Si", 0.8337, 0.5, 0.5641], ["Si", 0.0008, 0.8338, 0.5642], ["Si", 0.0002, 0.3337, 0.5643], ["C", 0.1667, 0.5, 0.55], ["C", 0.3333, 0.8333, 0.55], ["C", 0.1667, 1.0, 0.55], ["C", 0.3333, 0.3333, 0.55], ["C", 0.5, 0.6667, 0.55], ["C", 0.5, 0.1667, 0.55], ["C", 0.6667, 0.5, 0.55], ["C", 0.8333, 0.8333, 0.55], ["C", 0.6667, 1.0, 0.55], ["C", 0.8333, 0.3333, 0.55], ["C", 0.0, 0.6667, 0.55], ["C", 0.0, 0.1667, 0.55], ["Si", 0.1667, 0.5, 0.507], ["Si", 0.3333, 0.8333, 0.507], ["Si", 0.1667, 1.0, 0.507], ["Si", 0.3333, 0.3333, 0.507], ["Si", 0.5, 0.6667, 0.507], ["Si", 0.5, 0.1667, 0.507], ["Si", 0.6667, 0.5, 0.507], ["Si", 0.8333, 0.8333, 0.507], ["Si", 0.6667, 1.0, 0.507], ["Si", 0.8333, 0.3333, 0.507], ["Si", 0.0, 0.6667, 0.507], ["Si", 0.0, 0.1667, 0.507], ["C", 0.1667, 0.6667, 0.4927], ["C", 0.3333, 0.0, 0.4927], ["C", 0.1667, 0.1667, 0.4927], ["C", 0.3333, 0.5, 0.4927], ["C", 0.5, 0.8333, 0.4927], ["C", 0.5, 0.3333, 0.4927], ["C", 0.6667, 0.6667, 0.4927], ["C", 0.8333, 0.0, 0.4927], ["C", 0.6667, 0.1667, 0.4927], ["C", 0.8333, 0.5, 0.4927], ["C", 0.0, 0.8333, 0.4927], ["C", 0.0, 0.3333, 0.4927], ["Si", 0.1667, 0.6667, 0.4499], ["Si", 0.3333, 0.0, 0.4499], ["Si", 0.1667, 0.1667, 0.4499], ["Si", 0.3333, 0.5, 0.4499], ["Si", 0.5, 0.8333, 0.4499], ["Si", 0.5, 0.3333, 0.4499], ["Si", 0.6667, 0.6667, 0.4499], ["Si", 0.8333, 0.0, 0.4499], ["Si", 0.6667, 0.1667, 0.4499], ["Si", 0.8333, 0.5, 0.4499], ["Si", 0.0, 0.8333, 0.4499], ["Si", 0.0, 0.3333, 0.4499], ["C", 1.0, 0.5, 0.4358], ["C", 0.1667, 0.8333, 0.4358], ["C", 0.0, 0.0, 0.4358], ["C", 0.1667, 0.3333, 0.4358], ["C", 0.3333, 0.6667, 0.4358], ["C", 0.3333, 0.1667, 0.4358], ["C", 0.5, 0.5, 0.4358], ["C", 0.6667, 0.8333, 0.4358], ["C", 0.5, 1.0, 0.4358], ["C", 0.6667, 0.3333, 0.4358], ["C", 0.8333, 0.6667, 0.4358], ["C", 0.8333, 0.1667, 0.4358], ["Si", 1.0, 0.5, 0.3929], ["Si", 0.1667, 0.8333, 0.3929], ["Si", 0.0, 0.0, 0.3929], ["Si", 0.1667, 0.3333, 0.3929], ["Si", 0.3333, 0.6667, 0.3929], ["Si", 0.3333, 0.1667, 0.3929], ["Si", 0.5, 0.5, 0.3929], ["Si", 0.6667, 0.8333, 0.3929], ["Si", 0.5, 1.0, 0.3929], ["Si", 0.6667, 0.3333, 0.3929], ["Si", 0.8333, 0.6667, 0.3929], ["Si", 0.8333, 0.1667, 0.3929], ["C", 0.1667, 0.6667, 0.3786], ["C", 0.3333, 0.0, 0.3786], ["C", 0.1667, 0.1667, 0.3786], ["C", 0.3333, 0.5, 0.3786], ["C", 0.5, 0.8333, 0.3786], ["C", 0.5, 0.3333, 0.3786], ["C", 0.6667, 0.6667, 0.3786], ["C", 0.8333, 0.0, 0.3786], ["C", 0.6667, 0.1667, 0.3786], ["C", 0.8333, 0.5, 0.3786], ["C", 0.0, 0.8333, 0.3786], ["C", 0.0, 0.3333, 0.3786], ["H", 0.1667, 0.6667, 0.3543], ["H", 0.3333, 0.0, 0.3543], ["H", 0.1667, 0.1667, 0.3543], ["H", 0.3333, 0.5, 0.3543], ["H", 0.5, 0.8333, 0.3543], ["H", 0.5, 0.3333, 0.3543], ["H", 0.6667, 0.6667, 0.3543], ["H", 0.8333, 0.0, 0.3543], ["H", 0.6667, 0.1667, 0.3543], ["H", 0.8333, 0.5, 0.3543], ["H", 0.0, 0.8333, 0.3543], ["H", 0.0, 0.3333, 0.3543], ["Si", 0.9988, 0.4944, 0.9983], ["Si", 0.1574, 0.8257, 0.003], ["Si", 0.0004, 0.9999, 0.0008], ["Si", 0.1647, 0.3295, 0.9997], ["Si", 0.3286, 0.6641, 0.9991], ["Si", 0.3304, 0.1646, 0.0005], ["Si", 0.4975, 0.5039, 0.9993], ["Si", 0.664, 0.8343, 0.0002], ["Si", 0.4909, 0.9942, 0.9996], ["Si", 0.663, 0.3289, 0.9981], ["Si", 0.8298, 0.6793, 0.9982], ["Si", 0.8308, 0.1642, 0.0], ["C", 0.1628, 0.6604, 0.0147], ["C", 0.3284, 0.9965, 0.0145], ["C", 0.1655, 0.1661, 0.0147], ["C", 0.329, 0.4981, 0.0136], ["C", 0.4955, 0.8311, 0.0135], ["C", 0.4994, 0.3345, 0.0127], ["C", 0.6626, 0.6677, 0.0145], ["C", 0.8324, 0.9996, 0.0142], ["C", 0.662, 0.1625, 0.0133], ["C", 0.8315, 0.5029, 0.0103], ["C", 0.9962, 0.8339, 0.0155], ["C", 0.9975, 0.3297, 0.014], ["Si", 0.166, 0.6645, 0.0571], ["Si", 0.3328, 0.9995, 0.0572], ["Si", 0.1663, 0.1666, 0.0572], ["Si", 0.3324, 0.4997, 0.0567], ["Si", 0.499, 0.8327, 0.0567], ["Si", 0.5004, 0.334, 0.0563], ["Si", 0.6661, 0.6668, 0.0569], ["Si", 0.8334, 0.0001, 0.057], ["Si", 0.6656, 0.1656, 0.0566], ["Si", 0.8331, 0.5012, 0.0556], ["Si", 0.9987, 0.8333, 0.0576], ["Si", 0.9998, 0.3327, 0.0568], ["C", 0.1667, 0.5, 0.0712], ["C", 0.3333, 0.8333, 0.0712], ["C", 0.1667, 1.0, 0.0712], ["C", 0.3333, 0.3333, 0.0712], ["C", 0.5, 0.6667, 0.0712], ["C", 0.5, 0.1667, 0.0712], ["C", 0.6667, 0.5, 0.0712], ["C", 0.8333, 0.8333, 0.0712], ["C", 0.6667, 1.0, 0.0712], ["C", 0.8333, 0.3333, 0.0712], ["C", 0.0, 0.6667, 0.0712], ["C", 0.0, 0.1667, 0.0712], ["Si", 0.1667, 0.5, 0.1141], ["Si", 0.3333, 0.8333, 0.1141], ["Si", 0.1667, 1.0, 0.1141], ["Si", 0.3333, 0.3333, 0.1141], ["Si", 0.5, 0.6667, 0.1141], ["Si", 0.5, 0.1667, 0.1141], ["Si", 0.6667, 0.5, 0.1141], ["Si", 0.8333, 0.8333, 0.1141], ["Si", 0.6667, 1.0, 0.1141], ["Si", 0.8333, 0.3333, 0.1141], ["Si", 0.0, 0.6667, 0.1141], ["Si", 0.0, 0.1667, 0.1141], ["C", 0.1667, 0.6667, 0.1284], ["C", 0.3333, 0.0, 0.1284], ["C", 0.1667, 0.1667, 0.1284], ["C", 0.3333, 0.5, 0.1284], ["C", 0.5, 0.8333, 0.1284], ["C", 0.5, 0.3333, 0.1284], ["C", 0.6667, 0.6667, 0.1284], ["C", 0.8333, 0.0, 0.1284], ["C", 0.6667, 0.1667, 0.1284], ["C", 0.8333, 0.5, 0.1284], ["C", 0.0, 0.8333, 0.1284], ["C", 0.0, 0.3333, 0.1284], ["Si", 0.1667, 0.6667, 0.1712], ["Si", 0.3333, 0.0, 0.1712], ["Si", 0.1667, 0.1667, 0.1712], ["Si", 0.3333, 0.5, 0.1712], ["Si", 0.5, 0.8333, 0.1712], ["Si", 0.5, 0.3333, 0.1712], ["Si", 0.6667, 0.6667, 0.1712], ["Si", 0.8333, 0.0, 0.1712], ["Si", 0.6667, 0.1667, 0.1712], ["Si", 0.8333, 0.5, 0.1712], ["Si", 0.0, 0.8333, 0.1712], ["Si", 0.0, 0.3333, 0.1712], ["C", 1.0, 0.5, 0.1854], ["C", 0.1667, 0.8333, 0.1854], ["C", 0.0, 0.0, 0.1854], ["C", 0.1667, 0.3333, 0.1854], ["C", 0.3333, 0.6667, 0.1854], ["C", 0.3333, 0.1667, 0.1854], ["C", 0.5, 0.5, 0.1854], ["C", 0.6667, 0.8333, 0.1854], ["C", 0.5, 1.0, 0.1854], ["C", 0.6667, 0.3333, 0.1854], ["C", 0.8333, 0.6667, 0.1854], ["C", 0.8333, 0.1667, 0.1854], ["Si", 1.0, 0.5, 0.2283], ["Si", 0.1667, 0.8333, 0.2283], ["Si", 0.0, 0.0, 0.2283], ["Si", 0.1667, 0.3333, 0.2283], ["Si", 0.3333, 0.6667, 0.2283], ["Si", 0.3333, 0.1667, 0.2283], ["Si", 0.5, 0.5, 0.2283], ["Si", 0.6667, 0.8333, 0.2283], ["Si", 0.5, 1.0, 0.2283], ["Si", 0.6667, 0.3333, 0.2283], ["Si", 0.8333, 0.6667, 0.2283], ["Si", 0.8333, 0.1667, 0.2283], ["C", 0.1667, 0.6667, 0.2426], ["C", 0.3333, 0.0, 0.2426], ["C", 0.1667, 0.1667, 0.2426], ["C", 0.3333, 0.5, 0.2426], ["C", 0.5, 0.8333, 0.2426], ["C", 0.5, 0.3333, 0.2426], ["C", 0.6667, 0.6667, 0.2426], ["C", 0.8333, 0.0, 0.2426], ["C", 0.6667, 0.1667, 0.2426], ["C", 0.8333, 0.5, 0.2426], ["C", 0.0, 0.8333, 0.2426], ["C", 0.0, 0.3333, 0.2426], ["H", 0.1667, 0.6667, 0.2668], ["H", 0.3333, 0.0, 0.2668], ["H", 0.1667, 0.1667, 0.2668], ["H", 0.3333, 0.5, 0.2668], ["H", 0.5, 0.8333, 0.2668], ["H", 0.5, 0.3333, 0.2668], ["H", 0.6667, 0.6667, 0.2668], ["H", 0.8333, 0.0, 0.2668], ["H", 0.6667, 0.1667, 0.2668], ["H", 0.8333, 0.5, 0.2668], ["H", 0.0, 0.8333, 0.2668], ["H", 0.0, 0.3333, 0.2668], ["Zr", 0.852, 0.3745, 0.6914], ["O", 0.2359, 0.143, 0.8811], ["Zr", 0.0327, 0.0842, 0.7965], ["O", 0.182, 0.8117, 0.8543], ["O", 0.8386, 0.9293, 0.7842], ["O", 0.1945, 0.9615, 0.9173], ["Zr", 0.0949, 0.9197, 0.8731], ["O", 0.0962, 0.6789, 0.9078], ["O", 0.679, 0.3402, 0.6589], ["O", 0.8687, 0.3715, 0.7657], ["Zr", 0.8397, 0.8164, 0.687], ["Zr", 0.6882, 0.9599, 0.8063], ["O", 0.4857, 0.2164, 0.842], ["O", 0.8296, 0.1655, 0.962], ["Zr", 0.1745, 0.6185, 0.8717], ["Zr", 0.0304, 0.1765, 0.6889], ["O", 0.4295, 0.424, 0.7166], ["O", 0.8283, 0.2861, 0.9061], ["O", 0.102, 0.2717, 0.7688], ["Zr", 0.3179, 0.3031, 0.7554], ["O", 0.5026, 0.7849, 0.7938], ["Zr", 0.71, 0.2616, 0.865], ["O", 0.88, 0.8025, 0.8923], ["Zr", 0.6451, 0.9863, 0.6891], ["O", 0.325, 0.6676, 0.9612], ["O", 0.1755, 0.8428, 0.6591], ["Ba", 0.8372, 0.6474, 0.753], ["O", 0.0044, 0.0047, 0.9632], ["O", 0.0095, 0.856, 0.7124], ["O", 0.2491, 0.5555, 0.709], ["Zr", 0.6556, 0.2364, 0.7524], ["O", 0.6754, 0.677, 0.7119], ["O", 0.3227, 0.5133, 0.7579], ["O", 0.0106, 0.5597, 0.7179], ["O", 0.3747, 0.7635, 0.9031], ["O", 0.9839, 0.3075, 0.7129], ["O", 0.9031, 0.1652, 0.8171], ["O", 0.6167, 0.0335, 0.8487], ["O", 0.6762, 0.8176, 0.8452], ["O", 0.6723, 0.8522, 0.9632], ["Zr", 0.4644, 0.619, 0.6958], ["O", 0.7327, 0.6024, 0.8203], ["O", 0.3402, 0.6702, 0.6586], ["O", 0.6653, 0.828, 0.6586], ["O", 0.0628, 0.9882, 0.8334], ["O", 0.5141, 0.001, 0.658], ["Zr", 0.5563, 0.8543, 0.8768], ["O", 0.6957, 0.4416, 0.8775], ["O", 0.2203, 0.106, 0.7782], ["O", 0.1729, 0.1623, 0.7158], ["O", 0.2636, 0.8563, 0.715], ["O", 0.5427, 0.3274, 0.7716], ["O", 0.543, 0.1706, 0.8998], ["Zr", 0.1115, 0.4563, 0.7451], ["Zr", 0.9426, 0.3668, 0.8093], ["O", 0.9945, 0.1245, 0.9164], ["O", 0.16, 0.3223, 0.658], ["O", 0.5801, 0.6834, 0.9007], ["Ba", 0.3419, 0.9763, 0.8072], ["O", 0.6867, 0.9792, 0.9106], ["O", 0.3228, 0.1589, 0.9639], ["Zr", 0.1954, 0.1527, 0.9308], ["O", 0.5129, 0.8131, 0.711], ["Zr", 0.2586, 0.8229, 0.9332], ["Zr", 0.4456, 0.2962, 0.8817], ["O", 0.8377, 0.9998, 0.7029], ["O", 0.0117, 0.0043, 0.6586], ["O", 0.4228, 0.1655, 0.7196], ["O", 0.1848, 0.4726, 0.9066], ["O", 0.0054, 0.5105, 0.6587], ["Zr", 0.3536, 0.5841, 0.8017], ["O", 0.0012, 0.4691, 0.9613], ["O", 0.1388, 0.5381, 0.7927], ["O", 0.4758, 0.9866, 0.9612], ["O", 0.8399, 0.1827, 0.6597], ["O", 0.661, 0.305, 0.9609], ["O", 0.3504, 0.6644, 0.8464], ["O", 0.1623, 0.3187, 0.9618], ["Zr", 0.8277, 0.9039, 0.9332], ["O", 0.5004, 0.4955, 0.6597], ["O", 0.8273, 0.7209, 0.9622], ["O", 0.9976, 0.4495, 0.8524], ["Zr", 0.3973, 0.567, 0.9285], ["O", 0.617, 0.0768, 0.7812], ["Zr", 0.5675, 0.3984, 0.8156], ["Zr", 0.1834, 0.6835, 0.6885], ["Zr", 0.0111, 0.3229, 0.9308], ["O", 0.1346, 0.7978, 0.9671], ["O", 0.8386, 0.6728, 0.6572], ["Zr", 0.2221, 0.0016, 0.6979], ["O", 0.4949, 0.5283, 0.9628], ["O", 0.7471, 0.3406, 0.8217], ["O", 0.3656, 0.3614, 0.9165], ["O", 0.3467, 0.1671, 0.6606], ["O", 0.6958, 0.1686, 0.7129], ["O", 0.4956, 0.4732, 0.8555], ["Ba", 0.8391, 0.5452, 0.9284], ["Zr", 0.5155, 0.3322, 0.6901], ["O", 0.7081, 0.4106, 0.7164], ["Zr", 0.6977, 0.6523, 0.8625], ["Zr", 0.6481, 0.1366, 0.935], ["O", 0.3891, 0.4105, 0.8012]]}, "definitions": "The barrier for holes is the channel's valence edge less the insulator's, and that for electrons is the insulator's conduction edge less the channel's. By our own rule, the glass's valence edge passes over one filled level for every 20 anions, which in oxides usually puts it 0.2 to 0.7 eV under the highest, and with nitrogen can put it further. Its conduction edge passes over up to as many empty levels that are spread over fewer than ten atoms.", "run_times": ["r²SCAN and HSE06 on the channel's crystal (8 atoms): 8 s on 16 vCPUs (Intel Xeon).", "melt, quench and vibrations of the glass with PET-MAD, 6 runs (99 atoms): 1,685 to 2,262 s each on 4 vCPUs (AMD EPYC, Intel Xeon).", "r²SCAN relaxation of the glass in the DFT code, 6 runs (99 atoms): 126 to 374 s each on 16 vCPUs (AMD EPYC).", "levels of the glass in the DFT code, once with HSE06 and twice with dielectric-dependent PBE0, 6 runs (99 atoms): 277 to 723 s each on 16 vCPUs (AMD EPYC, Intel Xeon).", "melt and quench of the insulator on the channel with PET-MAD, 10 runs (270 atoms): 706 to 1,478 s each on 16 vCPUs (AMD EPYC, Intel Xeon).", "r²SCAN relaxation of the stack in the DFT code, 10 runs (366 atoms): 231 to 493 s each on 16 vCPUs (AMD EPYC, Intel Xeon)."]}